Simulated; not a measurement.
{"film": "amorphous InGaZnO₄", "defect": "one H in an oxygen vacancy", "series": "Single H atoms in oxygen vacancies in amorphous InGaZnO₄, from site to site", "method": "Plane-wave PAW DFT in our DFT code, at the one k-point (¼, ¼, ¼) and at the film's own fixed lattice. r²SCAN found the structures, with the middle of a smooth cutoff at 330 eV in the searches and then at 540 eV. HSE06, DD-PBE0 and HISS are single points at those structures, at 510 eV. DD-PBE0 has 1/ε∞ = 0.276 of exact exchange, by the film's calculated ε∞, and HISS is a double range-separated hybrid. An even number of electrons was relaxed without spin, and then tested for a lower magnetic state in r²SCAN, but in the hybrids only at saddles with a narrow gap. \"HSE06, relaxed\" is no single point, but has each structure converged again in HSE06. At each charge DFT relaxed starting structures about the site, and for a full shell that stayed there a learned potential proposed more. The lowest form at the site was taken, which needn't be the lowest in the cell. Where hops were searched, it then settled, step by step, into any lower minimum that it reaches with its electrons kept, either over less than 0.2 eV or, if that minimum is no hop away, by a way no higher than its lowest hop. Values are for the settled form unless they say otherwise. Only forms with the H on metal were searched, and a hydroxyl beside trapped electrons may lie lower. Further electrons count as the defect's if a metal within 4.2 Å of the H has a good share of them, so their trap may be a new bond beside it. Some starts at −1 moved metals or an O by 1 to 3 Å to make room for one, and how fast such a form arises is unknown. The learned potential followed up only the first round of those starts, and only where that gave a new or lower form. A formation energy has the Fermi level at the conduction edge, counts O from ½O₂ and H from ½H₂ at rest, and has Kumagai and Oba's correction for a charge's images. A level (q/q′) is the Fermi level at which those charges tie. Levels are counted from the same method's conduction edge in the perfect cell, with its atoms at rest, so a negative one is in the gap and a positive one in the band. That edge is at Γ, from a 2×2×2 mesh. Electrons that spread over more than a quarter of the atoms are the band's, and give no value. Atoms' shares and charges, lengths and harmonic wavenumbers are r²SCAN's. A free energy adds the ideal gas and three modes for each atom that comes or goes, and no other change in the film's vibrations or edges. To see whether the glass itself had relaxed, each full shell's form was undone, with any missing O put back in the best of up to 25 holes. A form one hop away wasn't, and may include such a gain. It's the end of one of the lowest few hops, and others may end lower. In, Ga and Zn count as bonded to O within 2.65, 2.35 and 2.5 Å, and to H within 2.45, 2.2 and 2.25. A bond to O is broken or made if it passes that by 0.15 Å on both sides. Coordinates are in Å from the O, the vacant site, the H or the middle of two H.", "film's_making": "The film is modelled by 8 cubic, periodic and stoichiometric cells of 168 atoms, with no surface and no hydrogen of their own. A learned potential cooled each from a melt, at 10 K/ps from 1,900 to 700 K, at no pressure. r²SCAN relaxed the cells to zero pressure, though a cube keeps a shear stress of about 1 GPa, and aged them: it put a vacancy (neutral, and +2) or a proton at each O, or a hydride beside each metal atom, relaxed, undid that and relaxed again, and kept any form that was over 0.04 eV lower with no O–O or metal–metal bond. A wider search can still find lower ones. A sputtered or ALD film isn't made so, and its structure may differ.", "known_errors": "At 34 sites r²SCAN's search was repeated with twice the effort and another seed. Of their 60 forms, 49 kept their energy within 0.05 eV. Seven came out lower, by up to 0.4 eV (about 30% of r²SCAN's gap), and four higher, by up to 0.75. Forms in five compositions were relaxed again in cells eight times as large, in r²SCAN at the lower cutoff and with no new search. Some bare vacancies then gave their electrons to the band, and fell by 0.4 to 1.5 eV (30% of r²SCAN's gap or more), so the small cell can hold forms that a film wouldn't. They were all three neutral ones whose filled level lay within 0.3 eV of the conduction edge, three of 13 from there to 0.7, and seven of nine at +1 within 0.6, but none of 13 deeper forms. With electrons kept at the defect, 39 levels moved by 0.05 eV (root mean square; 4% of that gap), and 81 formation energies by 0.06, but 20 others, in which more than five atoms move over 0.5 Å, by 0.18 (15%). At the same structures, 16 r²SCAN levels differed in VASP by 0.04 eV, and 40 formation energies by 0.07 (root mean squares; 3 and 5% of the gap). From each method's conduction edge, 29 levels lay on average 0.57 eV higher in r²SCAN than in the RPA with G₀W₀'s edge, and 0.40 higher in HSE06 (19 and 14% of G₀W₀'s gap). DD-PBE0's and HISS's differed from the RPA's by 2 and 5% of it (root mean squares), though their gaps are 17% wider. Those tests were made before starts that rearrange the film were added at −1. With about twice the starts, that form's energy then stayed within 0.05 eV at 11 of 16 sites, fell at two, by up to 0.7 eV (about half of r²SCAN's gap), and rose at three, by up to 0.5. In cells eight times as large, 20 forms with two electrons trapped beside one H were relaxed again too. Five of the nine whose filled level lay over r²SCAN's conduction edge or within 0.3 eV of it gave them to the band, but none of 11 deeper ones. With their electrons kept, their levels moved by 0.05 eV (root mean square; 3% of r²SCAN's gap). ", "lab_check": "We found no measured thermodynamic level or formation energy of this defect in an amorphous film, so those and their trends with composition are unchecked. In crystalline ZnO, r²SCAN makes H on an O site a shallow donor, as is observed. Five of hydrogen's harmonic wavenumbers in crystalline ZnO and In₂O₃ were 5.3% from measured ones in r²SCAN (root mean square, with the stretches' anharmonicity taken out), which just misses our bar of 5%. This defect's two were 8% low and 5% high. HSE06's gap of amorphous InGaZnO₄ is 21% under measured ones, and DD-PBE0's and HISS's are 8 to 9% over.", "cell": {"atoms": "In24 Ga24 Zn24 O96", "side_Å": 12.92, "film's_density_g/cm³": 5.84}, "site": "cell 3, site 151 (In3Zn), an O that was chosen at random, apart from its cell's others", "that_O_in_the_perfect_film": {"its_metals_(and_how_many_O_each_has)": "Zn at 1.97 Å (4 O), In at 2.06 Å (5 O), In at 2.20 Å (5 O), In at 2.21 Å (6 O)", "Bader_charge_e": -1.3, "electron's_potential_energy_over_the_mean_at_O_eV": -0.24, "atoms_within_3.5_Å_xyz": "O 0.00 0.00 0.00; Zn -1.29 -0.25 1.46; In -0.93 0.96 -1.57; In 1.05 -1.55 -1.17; In 1.70 0.35 1.38; O -0.10 -0.61 -2.71; O 2.02 -1.74 0.88; O 0.17 -0.52 2.76; O 2.66 1.05 -0.43; O -2.27 -1.76 0.80; O -1.78 1.72 1.86; O 0.55 2.24 -2.16; O 1.26 2.42 1.89; O -0.15 -3.26 -1.07"}, "cell's_gap_eV": {"r²SCAN": 1.26, "HSE06": 2.38, "DD-PBE0": 3.33, "HISS": 3.27, "HSE06, relaxed": 2.4}, "calculated_static_permittivity_in_the_correction": 13.1, "charges": [{"charge": "+1", "starting_structures": "28", "hydrogen_is": "H on metal", "hydrogen": [{"nearest_O_Å": 2.729, "its_metals": "Zn at 1.74 Å (3 O), In at 1.83 Å (4 O)", "Bader_charge_e": -0.47}], "from_the_chosen_site_Å": 0.4, "film's_change": {"furthest_move": "O by 0.33 Å", "bonds_made": "1 Ga–O"}, "atoms_within_3.5_Å_xyz": "H 0.00 0.00 0.00; Zn -1.05 -0.45 1.32; In -0.73 0.62 -1.57; In 2.08 0.09 1.44; O 0.41 -0.79 2.58; O 0.15 -1.01 -2.58; O -1.55 1.43 1.80; O -1.95 -1.96 0.56; In 1.49 -2.01 -1.31; O 2.77 0.68 -0.51; O 0.75 1.84 -2.28; O 2.20 -1.95 0.73; O 1.49 2.13 1.84; O -1.84 2.46 -1.13; Ga -0.20 2.75 2.05", "H's_wavenumbers_cm⁻¹": [1561, 957, 583], "formation_energy_eV": {"r²SCAN": 3.46, "HSE06": 3.52, "DD-PBE0": 3.97, "HISS": 4.22, "HSE06, relaxed": 3.58}, "of_which_the_images'_correction_in_r²SCAN_eV": 0.12, "to_add_for_a_free_energy_eV": {"for its H, against 0.05 bar of H₂": {"100 °C": 0.31, "250 °C": 0.43}, "note": "Those two gases can't be in equilibrium together. In H₂, water sets a far lower potential for O, which wasn't calculated."}}, {"charge": "0", "starting_structures": "7, of which 6 gave electrons to the conduction band", "hydrogen_is": "H on metal", "hydrogen": [{"nearest_O_Å": 2.605, "its_metals": "Zn at 1.89 Å (3 O), In at 2.12 Å (4 O), In at 2.16 Å (4 O), In at 2.17 Å (5 O)", "Bader_charge_e": -0.49}], "trapped_electrons": {"of_the_highest_filled_level": "In with 4 O has 22% (and gains 0.41 e), Zn with 3 O has 11% (and gains 0.20 e)", "closest_of_those_metals": "In–Zn at 2.79 Å, against 3.28 in the perfect film"}, "from_the_chosen_site_Å": 0.27, "film's_change": {"furthest_move": "O by 0.47 Å", "bonds_made": "1 Ga–O"}, "trapped_electrons'_Kohn–Sham_level_eV": {"r²SCAN": 0.26, "HSE06": -0.2, "DD-PBE0": -1.03, "HISS": -0.68, "HSE06, relaxed": -0.36}, "formation_energy_eV": {"r²SCAN": 4.43, "HSE06": 4.31, "DD-PBE0": 4.38, "HISS": 4.76, "HSE06, relaxed": 4.33}}, {"charge": "−1", "starting_structures": "74, of which 37 gave electrons to the conduction band, 3 went to another place or bonding and 4 trapped their charge elsewhere in the film", "hydrogen_is": "H on metal", "hydrogen": [{"nearest_O_Å": 2.253, "its_metals": "In at 1.71 Å (3 O), In at 2.33 Å (5 O)", "Bader_charge_e": -0.37}], "trapped_electrons": {"of_the_highest_filled_level": "In with 4 O has 23% (and gains 0.74 e), Zn with 3 O has 18% (and gains 0.41 e)", "closest_of_those_metals": "In–Zn at 2.55 Å, against 3.28 in the perfect film"}, "from_the_chosen_site_Å": 1.79, "film's_change": {"furthest_move": "O by 1.17 Å", "move_over_0.5_Å": "1 O", "bonds_broken": "1 In–O", "bonds_made": "1 Ga–O"}, "atoms_within_3.5_Å_xyz": "H 0.00 0.00 0.00; In -0.27 -0.29 -1.67; O 1.38 -0.24 1.77; In 0.66 1.71 1.45; O 1.37 2.37 -0.46; O -1.47 -2.01 -1.35; Zn -2.39 1.21 1.00; O -1.13 0.87 2.50; Zn 2.76 -1.09 0.66; In -0.18 -1.10 2.88; O 1.54 0.00 -2.70; O -1.40 -2.22 1.66; Ga -2.50 -1.98 0.22; O 2.24 -2.27 -0.95; O -1.46 0.80 -2.90; In -2.26 2.23 -1.34", "H's_wavenumbers_cm⁻¹": [1840, 599, 397], "trapped_electrons'_Kohn–Sham_level_eV": {"r²SCAN": -0.51, "HSE06": -1.17, "DD-PBE0": -2.04, "HISS": -1.73, "HSE06, relaxed": -1.21}, "formation_energy_eV": {"r²SCAN": 4.77, "HSE06": 4.26, "DD-PBE0": 3.89, "HISS": 4.21, "HSE06, relaxed": 4.24}, "of_which_the_images'_correction_in_r²SCAN_eV": 0.09, "to_add_for_a_free_energy_eV": {"for its H, against 0.05 bar of H₂": {"100 °C": 0.28}, "note": "Those two gases can't be in equilibrium together. In H₂, water sets a far lower potential for O, which wasn't calculated."}}], "level_(+1/−1)_from_the_conduction_edge_eV": {"r²SCAN": 0.65, "HSE06": 0.37, "DD-PBE0": -0.04, "HISS": -0.01, "HSE06, relaxed": 0.33}, "stable_charge_at_the_conduction_edge,_before_any_hop": {"r²SCAN": "+1", "HSE06": "+1", "DD-PBE0": "−1", "HISS": "−1", "HSE06, relaxed": "+1"}, "those_methods_agree_on_it": false, "formation_energy_of_this_site's_vacancy_with_no_H,_before_any_settling_elsewhere,_by_charge_eV": {"+2": {"r²SCAN": 3.18, "HSE06": 3.57, "DD-PBE0": 4.5, "HISS": 5.16, "HSE06, relaxed": 3.65}, "0": {"r²SCAN": 3.34, "HSE06": 3.1, "DD-PBE0": 3.17, "HISS": 3.58, "HSE06, relaxed": 3.12}}, "energy_of_filling_it_from_H₂,_for_each_H,_with_electrons_at_the_conduction_edge_eV": {"from charge 0 to +1": {"r²SCAN": 0.13, "HSE06": 0.42, "DD-PBE0": 0.8, "HISS": 0.64, "HSE06, relaxed": 0.45}, "from charge +2 to +1": {"r²SCAN": 0.28, "HSE06": -0.04, "DD-PBE0": -0.53, "HISS": -0.94, "HSE06, relaxed": -0.07}}, "notes": ["At charge 0, in r²SCAN, HSE06 and relaxed HSE06, the highest filled level lies over the conduction edge or within 0.6 eV of it, so in a larger cell the band may take its electrons."], "note_on_the_runs": "A run of rough relaxations has up to four, with the time of all and the steps of the longest.", "run_times": ["rough r²SCAN relaxations of a search, in our DFT code, 36 runs (168 atoms): 67 to 2,074 s each on 4 vCPUs (AMD EPYC, Intel Xeon).", "relaxations with a learned potential, and not DFT, 2 runs (168 atoms): 8 s each on one shared H100.", "rough r²SCAN relaxations of a search, in our DFT code, 2 runs (168 atoms): 42 to 81 s each on 8 vCPUs (AMD EPYC).", "r²SCAN relaxation and single point, in our DFT code, 4 runs (168 atoms): 182 to 663 s each on 8 vCPUs (AMD EPYC, Intel Xeon).", "single points in HSE06, DD-PBE0, HISS, with the search for lower states, in our DFT code, 2 runs (168 atoms): 38 to 40 s each on one H200.", "HSE06 relaxation and single point, in our DFT code, 2 runs (168 atoms): 24 to 26 s each on one H200.", "r²SCAN force constants by finite differences, in our DFT code, 3 runs (168 atoms): 213 to 303 s each on 8 vCPUs (AMD EPYC, Intel Xeon).", "single points in HSE06, DD-PBE0, HISS, with the search for lower states, in our DFT code, 2 runs (168 atoms): 54 to 102 s each on one H100.", "HSE06 relaxation and single point, in our DFT code, 2 runs (168 atoms): 29 to 46 s each on one H100.", "the molecule O₂ in each method, in our DFT code (2 atoms): 231 s on 8 vCPUs (AMD EPYC).", "the molecule H₂ in each method, in our DFT code (2 atoms): 114 s on 8 vCPUs (AMD EPYC).", "single points in r²SCAN, HSE06, DD-PBE0, HISS, with the search for lower states, in our DFT code (168 atoms): 125 s on one H200.", "single points in HSE06, with the search for lower states, in our DFT code (168 atoms): 37 s on one H200."]}